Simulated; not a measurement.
{"formula": "MnAlTe4", "space_group": "P2/m", "property": "plasma frequency and Fermi velocity", "method": {"name": "r²SCAN+rVV10", "program": "The DFT code and BoltzTraP2 26.3.1", "known_error": "In our tests on 28 metals, its plasma frequencies missed the measured ones by 13% in the median and were mostly too high, most of all in the magnets Fe and FeSn, at 1.7 and 2.6 times the measured."}, "notes": ["BoltzTraP2 interpolated the bands from 3523 irreducible k-points. The sums over the Fermi surface are at 300 K, without spin–orbit coupling. The plasma frequency is Drude's, unscreened. All electrons are taken to have one mean free path λ, which isn't calculated. Correlations that make electrons heavier are left out.", "These are the figures of the magnetic order that is given, and can change much with that order.", "The remaining notes are on the crystal's structure and ground state.", "r²SCAN+rVV10 can give a metal moments that are too large, or that the real one lacks, and can choose the wrong order."], "structure": {"cell": {"a": 6.638, "b": 3.8, "c": 6.837, "beta": 108.16}, "sites": [["Mn", "1a", 0, 0, 0], ["Al", "1f", 0, 0.5, 0.5], ["Te", "2m", 0.2507, 0, 0.7554], ["Te", "2n", 0.2452, 0.5, 0.238]], "relaxed_in": "r²SCAN+rVV10", "starting_structure": "a calculated one from the Alexandria database"}, "values": {"plasma_frequency_eV": 2.69, "rms_fermi_velocity_1e5_m_per_s": 4.29, "resistivity_times_mean_free_path_1e-16_ohm_m2": 31.0, "lowest_plasma_frequency_eV": 1.66, "highest_plasma_frequency_eV": 3.72, "resistivity_times_mean_free_path_along_best_axis_1e-16_ohm_m2": 16.8, "resistivity_times_mean_free_path_along_worst_axis_1e-16_ohm_m2": 77.3}, "ground_state": {"method": "r²SCAN+rVV10", "program": "dft", "energy_above_hull_meV_per_atom": 82, "magnetic_order": "antiferromagnetic"}, "notes_on_the_results": {"notes": ["The plasma frequency is 3.72 eV along b, 2.27 at 11° from [10−1] and 1.66 at 13° from [101], with a root mean square of 2.69. On their own k-mesh, these sums have 0.41 states per eV and atom at the Fermi level.", "The resistivity times λ is 16.8 × 10⁻¹⁶ Ω m² along b, 41.6 at 14° from [10−1] and 77.3 at 16° from [101], with a harmonic mean of 31.0."]}, "run_times": {"this_property": ["r²SCAN+rVV10 single point with band energies, 14 runs (12 atoms, 280 k-points, spin-polarised): from 29 s (bands at 67 k-points) to 80 s (bands at 705 k-points) on 16 vCPUs, summing to 14 min.", "BoltzTraP2, band interpolation and Boltzmann transport, 4 runs (12 atoms, 18 bands): from 5 s (67 irreducible k-points) to 13 s (1,273 irreducible k-points) on 4 vCPUs (Intel Xeon), summing to 28 s.", "BoltzTraP2, band interpolation and Boltzmann transport (12 atoms, 18 bands, 3,523 irreducible k-points): 33 s on 32 vCPUs (AMD EPYC).", "Together these used 3.9 vCPU-hours."]}}